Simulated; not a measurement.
{"formula": "HoAlO3", "space_group": "Pnma", "property": "orbital make-up of the electronic states", "method": {"name": "r²SCAN, with Löwdin's projections of the states", "program": "our DFT code", "known_error": "In our tests on 61 crystals, our DFT code and VASP agreed within 0.05 eV on a centre and 1 point on a share nine times in ten, but another choice of orbitals often changes a share by 10 to 60% of itself, and typically moves a centre by 0.1 eV, or by 0.3 for an early metal's d and 0.7 for a metal's p."}, "notes": ["Our DFT code projects the states on free atoms' orbitals, made orthogonal by Löwdin's method, and our own script averages over energy, so counts and shares are approximate.", "A shell's centre is the mean energy of the middle 80% of its filled states, over all its element's atoms, and its marks are the means around their 10% and 90% points. Its count includes its share of the bonds, so a formally empty shell has one too.", "What a shell has below the lowest energy that is counted, as in the 2s bands of N, O and F, is left out, so its count can be short.", "Energies are from the valence-band top, and states are counted down to −12 eV. A shell may have gaps between its marks, so its centre is a mean and needn't be a level. Weight in a distant band can pull a mark far out, and the centre too.", "The shares of the highest filled and the lowest empty state are means over any states that are degenerate with them. Those within 0.3 eV can differ, since a flatter band nearby can outweigh that state.", "The rest of the states lies in shells that aren't named, such as most elements' outer s, or in no orbital, as between the atoms. Most metals' empty p shells aren't projected on, so their neighbours' counts and shares take in part of that weight.", "The d shell of Ho is wide enough to take in part of the neighbours' states, so its weight in the filled states can be too high.", "The remaining notes are on the crystal's structure and ground state.", "Ho is calculated as trivalent, with its 4f electrons held in the core, so their moment and levels are left out. Its PAW file is pslibrary's, regenerated with an added f projector that was set by agreement with VASP.", "The gap in r²SCAN is usually too narrow, but the 4f levels that are left out, above all Pr's and Tb's, can really lie inside a wide gap, and make the real one narrower still."], "caution": "The crystal's structure or ground state is in some doubt; see the notes after the results.", "values": {"filled_shells": {"Ho 5d": {"electrons_per_atom": 1.2, "centre_eV": -2.66, "lower_mark_eV": -4.9, "upper_mark_eV": -0.8}, "Al 3p": {"electrons_per_atom": 0.7, "centre_eV": -3.72, "lower_mark_eV": -5.2, "upper_mark_eV": -1.9}, "O 2p": {"electrons_per_atom": 5.1, "centre_eV": -2.09, "lower_mark_eV": -4.7, "upper_mark_eV": -0.4}}, "shares_within_0.3_eV_of_the_valence_band_top_percent": {"O 2p": 95, "Ho 5d": 2, "the rest": 2}, "shares_within_0.3_eV_of_the_conduction_band_bottom_percent": {"Ho 5d": 84, "O 2p": 7, "Al 3p": 1, "the rest": 8}, "shares_of_the_highest_filled_state_percent": {"O 2p": 97, "Ho 5d": 1, "the rest": 2}, "shares_of_the_lowest_empty_state_percent": {"Ho 5d": 83, "O 2p": 8, "the rest": 9}}, "structure": {"cell": {"a": 5.322, "b": 7.346, "c": 5.146}, "sites": [["Ho", "4c", 0.0567, 0.25, 0.4863], ["Al", "4a", 0, 0, 0], ["O", "4c", 0.4764, 0.25, 0.588], ["O", "8d", 0.2048, 0.5463, 0.7044]], "relaxed_in": "r²SCAN", "starting_structure": "a measured one from the Crystallography Open Database"}, "ground_state": {"method": "r²SCAN", "program": "our DFT code", "energy_above_hull_meV_per_atom": 0, "magnetic_order_without_4f_moments": "none"}, "notes_on_the_results": {"notes": ["The remaining notes are on the crystal's structure and ground state.", "Learned potentials relaxed some other structures of this formula and put them higher, and DFT didn't calculate them, so one may still be lower."]}, "run_times": {"this_property": ["Our DFT code, r²SCAN single point with density of states (20 atoms, 100 k-points, 968-point k-mesh for the density of states): 22 s on 16 vCPUs (AMD EPYC)."]}}